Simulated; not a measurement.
{"series": "Knocking atoms off hydroxylated α-Al₂O₃(0001), with 15.3 bridging OH per nm², along the normal", "what_changes": "the kicked atoms", "about": "These values are gathered from the members' own records, and the series may have further members that aren't given here. A pair of members is compared in the methods that have both. The methods disagree on it if two put it in opposite orders, each by more than any stated margin, and it's otherwise too close to tell if one is within that margin. Signs are counted likewise. A percentage is null where the mean size is within the margin. Agreement between methods doesn't show that they're right.", "quantities": [{"quantity": "the least kick that takes it off, in eV", "methods_and_checks": ["Molecular dynamics in r²SCAN in VASP, on few k-points, with each threshold found to within 3%. Where surfaces are compared, each has one site, chosen for its few bonds to the host, and beside a foreign atom if any is. It needn't be the easiest site. A group's atoms all get the same velocity, and the threshold for a recoil of just one of them could be quite different. A sample was searched again in other functionals. Three thresholds in r²SCAN were checked against electron-beam damage. A threshold's largest part is the energy to free an atom, which was checked by 24 elements' cohesive energies, without zero-point or spin–orbit terms. In r²SCAN those are a mean of 0.36 eV (6%) off, and the differences between elements 0.51 eV (25%), of which 94% have the right sign. The three thresholds meet the marks that were set beforehand, and those differences miss theirs, of 20%. Neither check has a surface of this sort, so it's unchecked."], "members": [{"member": "Al from atom 105, with 6 bonds to O", "note": "Al(OH)₃ leaves. Its own record lists doubts.", "r²SCAN": 7.83}, {"member": "H from atom 140, with 1 bond to O", "r²SCAN": 5.18}, {"member": "O from atom 84, with 4 bonds to Al", "note": "It probably has to squeeze past another atom.", "r²SCAN": 25.6}, {"member": "OH from atom 126, with 2 bonds to Al", "note": "Its own record lists doubts.", "r²SCAN": 8.49, "PBEsol": 8.5, "RPBE": 7.44}]}, {"quantity": "the frozen removal energy, in eV", "methods_and_checks": ["In VASP, on few k-points. The energy to take the kicked atoms far away with every atom frozen, theirs and the slab's, as single points on the r²SCAN structure. The slab and the free atoms are each neutral, and each the lowest that a few starting spins led to. The other methods start from r²SCAN's electronic states, and only rVV10 has long-range dispersion. Nothing relaxes, so it's more than a desorption energy. It can't be measured."], "members": [{"member": "Al from atom 105, with 6 bonds to O", "note": "Its own record lists doubts.", "r²SCAN": 17.38, "r²SCAN+rVV10": 17.55, "PBEsol": 16.84, "RPBE": 15.16, "HSE06": 17.85}, {"member": "H from atom 140, with 1 bond to O", "r²SCAN": 5.01, "r²SCAN+rVV10": 5.04, "PBEsol": 5.23, "RPBE": 4.78, "HSE06": 5.06}, {"member": "O from atom 84, with 4 bonds to Al", "r²SCAN": 10.36, "r²SCAN+rVV10": 10.48, "PBEsol": 10.36, "RPBE": 9.27, "HSE06": 9.89}, {"member": "OH from atom 126, with 2 bonds to Al", "note": "Its own record lists doubts.", "r²SCAN": 6.75, "r²SCAN+rVV10": 6.88, "PBEsol": 6.91, "RPBE": 5.89, "HSE06": 6.54}], "agreement": {"margin": 0.1, "all methods": {"on_each_member's_sign": {"agree": 4, "disagree": 0}, "on_each_pair's_order": {"agree": 6, "disagree": 0}}, "r²SCAN+rVV10 against r²SCAN": {"on_each_member's_sign": {"agree": 4, "disagree": 0}, "on_each_pair's_order": {"agree": 6, "disagree": 0}, "mean_difference": 0.113, "mean_absolute_difference_as_percent_of_the_mean_size": 1.1, "mean_absolute_difference_in_changes_between_members_as_percent_of_their_mean_size": 1.1}, "PBEsol against r²SCAN": {"on_each_member's_sign": {"agree": 4, "disagree": 0}, "on_each_pair's_order": {"agree": 6, "disagree": 0}, "mean_difference": -0.04, "mean_absolute_difference_as_percent_of_the_mean_size": 2.3, "mean_absolute_difference_in_changes_between_members_as_percent_of_their_mean_size": 6.0}, "RPBE against r²SCAN": {"on_each_member's_sign": {"agree": 4, "disagree": 0}, "on_each_pair's_order": {"agree": 6, "disagree": 0}, "mean_difference": -1.1, "mean_absolute_difference_as_percent_of_the_mean_size": 11.1, "mean_absolute_difference_in_changes_between_members_as_percent_of_their_mean_size": 15.2}, "HSE06 against r²SCAN": {"on_each_member's_sign": {"agree": 4, "disagree": 0}, "on_each_pair's_order": {"agree": 6, "disagree": 0}, "mean_difference": -0.04, "mean_absolute_difference_as_percent_of_the_mean_size": 3.0, "mean_absolute_difference_in_changes_between_members_as_percent_of_their_mean_size": 7.6}}}]}